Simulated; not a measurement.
{"formula": "KNaMoO2F4", "space_group": "P4/nmm", "property": "Seebeck coefficient against doping and temperature", "of": {"carriers": "holes"}, "method": {"name": "Boltzmann equation at a constant relaxation time, on r²SCAN's bands with spin–orbit coupling", "program": "The DFT code and BoltzTraP2 26.3.1", "known_error": "In our only tests with gaps over 1 eV in r²SCAN, on three oxides and TiCoSb, whose gaps reach 2.2 eV, it fell short of all 14 measured coefficients, typically by a third. Our checks add no k-points between the lines that a note describes, so a value can occasionally be off by several times what they show, above all where many bands cross near an edge, as in a supercell."}, "notes": ["Each mass is that of one parabolic band with as many holes and the same conductivity or Seebeck coefficient.", "The values without an axis are for grains of all orientations side by side.", "While one sign of carrier conducts, the coefficient depends on how the relaxation time changes with energy, and not on its length. The second set of values has scattering in proportion to the density of states, which in doped crystals missed measurements by more, nearly always falling short, and sometimes had the wrong sign.", "Doping only moves the Fermi level in the static crystal's bands, which is crude at 10²¹ per cm³. Phonon drag and polarons are left out, and whether the crystal can be so doped or so heated isn't calculated.", "The remaining notes are on the crystal's structure and ground state.", "The gap in r²SCAN is typically 20 to 30% too narrow, by our tests."], "caution": "Some of these results are doubtful; see the notes after them.", "values": {"net_doping_per_cm3": [1e+18, 1e+19, 1e+20, 1e+21], "seebeck_coefficient_microvolt_per_K": {"300 K": [768, 570, 372, 176], "600 K": [802, 604, 405, 203], "900 K": [814, 616, 417, 214]}, "seebeck_coefficient_with_scattering_by_density_of_states_microvolt_per_K": {"300 K": [723, 525, 327, 136], "600 K": [778, 580, 381, 181], "900 K": [799, 600, 402, 200]}, "seebeck_coefficient_by_axis_microvolt_per_K": {"a": {"300 K": [758, 559, 361, 165], "600 K": [800, 601, 403, 202], "900 K": [825, 628, 430, 230]}, "c": {"300 K": [770, 571, 373, 178], "600 K": [803, 604, 406, 203], "900 K": [812, 614, 415, 212]}}, "conductivity_over_relaxation_time_1e18_per_ohm_m_s": {"300 K": [0.004, 0.04, 0.39, 3.6], "600 K": [0.0024, 0.024, 0.24, 2.2], "900 K": [0.0016, 0.016, 0.16, 1.5]}, "conductivity_over_relaxation_time_by_axis_1e18_per_ohm_m_s": {"a": {"300 K": [0.00084, 0.0083, 0.083, 0.73], "600 K": [0.00047, 0.0047, 0.047, 0.43], "900 K": [0.00033, 0.0033, 0.033, 0.3]}, "c": {"300 K": [0.01, 0.1, 1.0, 9.3], "600 K": [0.0062, 0.062, 0.62, 5.7], "900 K": [0.0042, 0.042, 0.42, 3.9]}}, "undoped_seebeck_coefficient_microvolt_per_K": {"900 K": 313}, "undoped_seebeck_coefficient_with_scattering_by_density_of_states_microvolt_per_K": {"900 K": 360}, "undoped_seebeck_coefficient_by_axis_microvolt_per_K": {"a": {"900 K": -736}, "c": {"900 K": 1181}}, "undoped_conductivity_over_relaxation_time_1e18_per_ohm_m_s": {"900 K": 3.6e-05}, "undoped_conductivity_over_relaxation_time_by_axis_1e18_per_ohm_m_s": {"a": {"900 K": 2.4e-05}, "c": {"900 K": 5.8e-05}}, "undoped_carriers_of_each_sign_per_cm3": {"900 K": 1.4e+16}, "fermi_level_below_the_valence_band_top_eV": {"300 K": [-0.18, -0.12, -0.06, 0.01], "600 K": [-0.41, -0.29, -0.17, -0.04], "900 K": [-0.65, -0.47, -0.29, -0.1]}, "conductivity_mass_in_electron_masses": {"300 K": [7.1, 7.1, 7.2, 7.9], "600 K": [12, 12, 12, 13], "900 K": [17, 17, 17, 19]}, "seebeck_mass_in_electron_masses": {"300 K": [8.4, 8.4, 8.3, 7.8], "600 K": [5.5, 5.5, 5.4, 4.9], "900 K": [4.0, 4.0, 4.0, 3.6]}, "highest_power_factor_over_relaxation_time_1e10_W_per_m_K2_s": {"300 K": 11, "600 K": 9.0, "900 K": 6.9}, "doping_at_that_power_factor_per_cm3": {"300 K": 9e+20, "600 K": 1e+21, "900 K": 1e+21}, "seebeck_coefficient_at_that_power_factor_microvolt_per_K": {"300 K": 183, "600 K": 203, "900 K": 214}, "gap_of_these_bands_eV": 1.97}, "structure": {"origin_choice": 2, "cell": {"a": 5.953, "c": 8.307}, "sites": [["K", "2a", 0.75, 0.25, 0], ["Na", "2c", 0.25, 0.25, 0.2755], ["Mo", "2c", 0.25, 0.25, 0.7593], ["O", "2c", 0.25, 0.25, 0.5489], ["O", "2c", 0.25, 0.25, 0.9789], ["F", "8j", 0.0206, 0.0206, 0.7673]], "relaxed_in": "r²SCAN", "starting_structure": "a calculated one from the Materials Project"}, "ground_state": {"method": "r²SCAN", "program": "dft", "energy_above_hull_meV_per_atom": 158, "magnetic_order": "none"}, "notes_on_the_results": {"notes": ["The holes are so heavy that they may hop rather than move in bands, which the calculation assumes.", "The bands have a gap of 1.97 eV, against a gap of 1.97 eV without spin–orbit coupling.", "Within 0.3 eV of their top, the valence bands have maxima at Γ (one valley) and at X (one valley, 0.06 eV lower). Valleys with a barrier of under 15 meV between them count as one. Where two bands cross, the interpolation can make the crossing look like a valley.", "The sums count the calculated bands' states within 1.2 eV of the band edges, with BoltzTraP2's limit on the Fermi function's argument (fd._FD_XMAX) set to 60. For the second set, our script finds the mean squared velocity at each energy in bins of 0.005 meV, on up to eight randomly shifted k-meshes.", "BoltzTraP2 interpolated the bands from 154 k-points that symmetry leaves distinct, and misses further points near the edges by about 1 meV. The crystal's lattice planes lie up to 8.3 Å apart, so each k-point near a band edge was put on a line of 12 across the zone, at right angles to those planes. As a check, the sums were repeated with lines of half as many, and with a Fourier series that is smoother from one line to the next, each time with other random shifts. That changes the given tables of Seebeck coefficients and conductivities by 1% or less, with a coefficient's size taken as at least 86 μV/K and at most 500.", "The undoped values hang on the gap, and the coefficient above all on the assumption that electrons and holes have the same relaxation time. At 900 K they hold only for a perfect crystal, since a real one's defects can outnumber so few carriers. At 300 and 600 K so few carriers cross the gap that they aren't given.", "The highest power factor is sought among the dopings of 10¹⁷ to 10²¹ per cm³ that give the coefficient the carriers' own sign, and leave the Fermi level within 0.5 eV of the gap. At 600 and 900 K it is still rising at one of those limits."]}, "run_times": {"this_property": ["r²SCAN+SOC single point with band energies, 2 runs (18 atoms, 36 k-points): 16 s (bands at 24 k-points) and 18 s (bands at 45 k-points) on 16 vCPUs (AMD EPYC).", "r²SCAN+SOC single point with band energies (18 atoms, 36 k-points, bands at 123 k-points): 68 s on 16 vCPUs (Intel Xeon).", "BoltzTraP2, band interpolation and Boltzmann transport, 3 runs (18 atoms, 8 bands): from 8 s (154 irreducible k-points) to 9 s (82 irreducible k-points) on 4 vCPUs (AMD EPYC), summing to 25 s.", "BoltzTraP2, band interpolation and search for valleys (18 atoms, 8 bands, 37 irreducible k-points): 2 s on 4 vCPUs (Intel Xeon).", "Together these used 29 vCPU-minutes."]}}